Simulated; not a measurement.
{"formula": "K2Ta3WO12", "space_group": "R-3m", "property": "plasma frequency and Fermi velocity", "method": {"name": "r²SCAN", "program": "The DFT code and BoltzTraP2 26.3.1", "known_error": "In our tests on 28 metals, its plasma frequencies missed the measured ones by 13% in the median and were mostly too high, most of all in the magnets Fe and FeSn, at 1.7 and 2.6 times the measured."}, "notes": ["BoltzTraP2 interpolated the bands from 231 irreducible k-points. The sums over the Fermi surface are at 300 K, without spin–orbit coupling. The plasma frequency is Drude's, unscreened. All electrons are taken to have one mean free path λ, which isn't calculated. Correlations that make electrons heavier are left out.", "These are the figures of the magnetic order that is given, and can change much with that order.", "The remaining notes are on the crystal's structure and ground state.", "Without a U, r²SCAN can turn an insulating oxide or halide with moments into a metal.", "r²SCAN can give a metal moments that are too large, or that the real one lacks, and can choose the wrong order."], "caution": "The crystal's structure or ground state is in some doubt; see the notes after the results.", "structure": {"cell": {"a": 7.374, "c": 17.951}, "sites": [["K", "6c", 0, 0, 0.3808], ["Ta", "9d", 0.5, 0, 0.5], ["W", "3a", 0, 0, 0], ["O", "18h", 0.1217, 0.8783, 0.9388], ["O", "18h", 0.1265, 0.8735, 0.1896]], "relaxed_in": "r²SCAN", "starting_structure": "a calculated one from the Alexandria database"}, "values": {"plasma_frequency_eV": 1.07, "rms_fermi_velocity_1e5_m_per_s": 1.33, "resistivity_times_mean_free_path_1e-16_ohm_m2": 62.5, "lowest_plasma_frequency_eV": 0.67, "highest_plasma_frequency_eV": 1.22, "resistivity_times_mean_free_path_along_best_axis_1e-16_ohm_m2": 49.3, "resistivity_times_mean_free_path_along_worst_axis_1e-16_ohm_m2": 134, "spin_polarisation_of_current_percent": -100}, "ground_state": {"method": "r²SCAN", "program": "dft", "energy_above_hull_meV_per_atom": 96, "magnetic_order": "ferromagnetic", "kind_of_order_is_decided_in_this_method": false}, "notes_on_the_results": {"notes": ["The plasma frequency is 1.22 eV in the ab plane and 0.67 along c, with a root mean square of 1.07.", "The resistivity times λ is 49.3 × 10⁻¹⁶ Ω m² in the ab plane and 134 along c, with a harmonic mean of 62.5.", "The mean plasma frequency is 0.02 eV for the majority spin and 1.07 eV for the minority spin, which add in squares. In these sums the two spins have 0.00 and 0.39 states per eV and atom. With one relaxation time, the current's spin polarisation is 100%, in favour of the minority spin.", "The remaining notes are on the crystal's structure and ground state.", "The magnetic order is undecided, since a rougher run with opposed spins, which are slight within the atomic spheres, ended near or below parallel spins and wasn't followed up.", "The ground state's Fermi level lies about 0.2 eV below a gap of about 3.5 eV, with 1 hole between them for every 18 atoms."]}, "run_times": {"this_property": ["r²SCAN single point with band energies, 5 runs (18 atoms, 7×7×7 k-mesh, spin-polarised): from 22 s (bands at 85 k-points) to 74 s (bands at 320 k-points) on 16 vCPUs (Intel Xeon), summing to 4.1 min.", "BoltzTraP2, band interpolation and Boltzmann transport, 3 runs (18 atoms, 14 bands): from 4 s (44 irreducible k-points) to 5 s (231 irreducible k-points) on 4 vCPUs (AMD EPYC), summing to 13 s.", "Together these used 66 vCPU-minutes."]}}